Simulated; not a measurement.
{"property": "binding of a point defect to a dislocation", "host": "BP", "host_structure": "zinc-blende", "dislocation": "30° Shockley partial", "burgers_vector": "1/6⟨112⟩, 1.85 Å long", "line": "⟨110⟩", "glide_plane": "{111}", "core": "P core", "form": "glide set, with its core atoms paired along the line", "defect": "Si in place of P", "series": ["Substitutes for P, and its vacancy, at the 30° Shockley partial (P core) in BP, by defect", "Si in place of P at the dislocations of BP, by dislocation"], "definition": "The defect's energy in the perfect crystal less that at its best place found at the core, each over the same cell without it, so that a positive value means attraction. The defect is defined by the atoms added and removed, and may take any shape. The main value has the Fermi level at the middle of each method's own gap, and on each side the charge that HSE06 makes stable there, among those found. The cores' own bands keep their filling.", "cell": "A periodic cell of 576 atoms, 12.8 Å long along the line, has two straight dislocations of opposite sign, joined by a ribbon of intrinsic stacking fault. Each lies 15 Å from the nearest other, and the cell was strained to cancel its mean stress, except along the line. The two cores are chemically unlike, and can carry opposite charges, which shifts each one's electrostatic potential. One dislocation takes the defect.", "method": "Plane-wave PAW DFT in our DFT code, at 0 K, with no vibrations or spin–orbit coupling. Every run has a cutoff of 330 eV (the middle of its fade, and below the program's default for many elements) and Gaussian smearing of 0.01 eV. r²SCAN relaxed the structures, at its own lattice. The values in HSE06 and a dielectric-dependent r²SCAN hybrid (11.4% exact exchange, which is 1/ε∞ in r²SCAN) are single points on those. Each supercell's energy follows our DFT code's search for lower electronic states, magnetic ones included. The reference is a perfect supercell of 576 atoms with the same length along the line. Forces are under 0.02 eV/Å, at the k-point (¼, ¼, ¼). Charged cells have Kumagai and Oba's correction, with r²SCAN's static permittivity (a mean of 8.8), and the two cells are aligned by the potential at the atoms farthest from the cores. A charge counts only where our own test finds its carriers bound to the defect, and not spread through the cell or along a core. A carrier that only a hybrid's own relaxation would trap is missed.", "search": "At the core the learned potential PET-MAD made 62 relaxations, from unlike sites and from random leaps. At each charge of the main search another learned potential relaxed 38 starts. DFT relaxed 9 structures: the lowest of those and some sites picked for their strain or bonding, and at other charges its own lowest and some with a bond opened. The perfect crystal was searched likewise, with 3 in DFT.", "known_errors": "This kind of calculation missed its small check against measurements. In Si, r²SCAN binds neutral O 44% and neutral B 90% more strongly than measured, and neutral Au 53% more weakly, though measurements average over sites. A weaker check of sites, mostly against images of nitride alloys, passed with 9 of 10: in eight cases in GaN, AlN and diamond (four from one experiment) r²SCAN puts the solute on the observed side of the core, as its size alone would, and in GaN it picks the dislocation that gathers more Al, but not the one that gathers more Mg. Binding energies in other hosts, and the charge levels, are unchecked. In 15 repeats, a cell with 1.8 times the atoms changed r²SCAN's binding by 0.025 eV (3%) on average, and by up to 0.08 eV (20%) for a charged dopant in GaAs. In 5, a longer line changed it by 0.016 eV (1%) on average. In 29 random cases, two searches from different seeds, one twice as wide and neither with exchanges of atoms, gave main values within 0.05 eV in 25. For a vacancy and an interstitial in SiC they differed by 0.6 and 0.7 eV (19 and 66%). In 6 cases the energy at some charge differed by over 0.1 eV, so the other charges and the levels are less sure. On 67 bindings in 14 semiconductors, r²SCAN in VASP differed by 0.024 eV (2%) on average, and at most by 0.18 eV (43%), for Cu in InP. That leaves out five in which VASP ended in another spin state, and those in which it gave no value. In 58 tests of r²SCAN, PBEsol and RPBE on small cells, these settings gave forces within 0.5% of those at 600 eV with the default cores.", "doubts": ["A charged defect's binding here includes the electrostatic potential of a charged line, which depends on the distance to the other core, and in a real crystal on its screening."], "charge": {"at_the_core": -1, "in_the_perfect_crystal": -1}, "binding_energy_eV": {"r²SCAN": 0.89, "HSE06": 0.94, "dielectric-dependent r²SCAN hybrid": 0.93}, "agreement": "All find attraction. They span 0.05 eV, or 5% of their mean size.", "by_charge": {"+1": {"r²SCAN at the core": "leaves holes in a band", "r²SCAN in the perfect crystal": "leaves holes in a band"}, "0": {"r²SCAN at the core": "leaves holes in a band", "r²SCAN in the perfect crystal": "leaves holes in a band"}, "−1": {"r²SCAN at the core": "3 B + 1 P at 1.95–2.38 Å, 0.0 μB", "r²SCAN in the perfect crystal": "4 B at 2.01 Å, 0.0 μB", "binding_eV": {"r²SCAN": 0.89, "HSE06": 0.94}}}, "charge_levels": {"about": "Transitions between the charges that count, in eV above the perfect crystal's valence edge, so with no shallow, hydrogen-like ones. HSE06 has only the charges that r²SCAN makes stable, or nearly so, in or near its gap, at the core or in the crystal. The core's are given only within the window in which the clean core stays neutral, as judged by the clean array's bands and by opening a bond to trap two carriers.", "r²SCAN": {"crystal's_gap": 1.42, "in_the_perfect_crystal": "none found", "window": [0.15, 1.15], "at_the_core": "none found", "binding_eV_with_the_Fermi_level_at_the_window's_ends": [0.89, 0.89]}, "HSE06": {"crystal's_gap": 1.96, "in_the_perfect_crystal": "none found", "window": [0.16, 1.68], "at_the_core": "none found", "binding_eV_with_the_Fermi_level_at_the_window's_ends": [0.94, 0.94]}}, "by_place": {"about": "r²SCAN's binding at each unlike place that it relaxed, with the charge −1 there and in the perfect crystal.", "columns": ["x from the core's middle (Å)", "y", "the clean site's volume (% over the crystal's)", "nearest atoms", "binding (eV)"], "rows": [[-0.1, -0.9, 9.4, "3 B + 1 P at 1.95–2.38 Å", 0.89], [0.0, -0.9, 10.0, "3 B + 1 P at 1.95–2.38 Å", 0.87], [-1.5, 1.9, 5.8, "4 B at 2.01–2.08 Å", 0.47], [0.9, -3.5, -5.1, "4 B at 1.96–2.02 Å", 0.17], [-8.9, 7.2, 0.0, "4 B at 2.00–2.01 Å", -0.02, "between the dislocations"]]}, "structures_in_r²SCAN": {"about": "Of the main states. Atoms are given in Å from the guest, with z along the line, and at the core y normal to {111}. The crystal's nearest neighbours are 1.96 Å apart. A Löwdin charge depends on its basis, and suits only a comparison of the two places.", "clean_core": {"period_ang": 6.42, "in_6.42_ang_of_line": {"rings_of_3_4_5_or_7_atoms": {"5": 3}, "atoms_without_their_four_usual_neighbours": {"P bonded to 3 B and 1 P": 2}}, "shortest_and_longest_bonds_ang": {"B–P": [1.9, 2.08], "P–P": [2.35, 2.35]}, "least_and_greatest_bond_angle_deg": [92, 123]}, "at_the_core": {"ang_from_the_core's_middle": 0.9, "side": "the extra half-plane's (compressed)", "clean_site's_Voronoi_volume_percent_over_the_crystal's": 9.4, "clean_site's_neighbours": {"B": 3, "P": 1}, "electron's_potential_energy_at_the_clean_site_over_the_far_atoms'_eV": -0.73, "nearest_atoms": "3 B + 1 P at 1.95–2.38 Å", "ang_off_its_site": 0.04, "host_atoms_that_moved_over_0.3_bonds": 0, "Lowdin_charge_e": 0.58, "moment_added_to_the_cell_muB": 0.0, "charge_correction_eV": 0.1, "atoms": ["Si 0.00 0.00 0.00", "B -1.75 0.87 -0.07", "B 0.02 -1.94 -0.38", "B 1.70 0.83 -0.68", "P 0.05 -0.01 2.38", "P 2.71 0.18 0.92", "P 0.96 -2.58 1.15", "P -2.66 0.19 1.50", "P -2.55 0.17 -1.72", "P -1.80 -2.52 -0.27", "P -1.43 2.80 0.23", "B 1.77 0.82 2.51", "P 1.52 2.77 -0.98", "P 0.93 -2.49 -2.03", "B 0.04 -1.90 2.76", "B 2.75 -1.80 1.03", "P 2.64 0.17 -2.25", "B 0.51 3.40 0.52", "B -2.70 -1.81 1.36"]}, "in_the_perfect_crystal": {"nearest_atoms": "4 B at 2.01 Å", "ang_off_its_site": 0.0, "host_atoms_that_moved_over_0.3_bonds": 0, "Lowdin_charge_e": 0.6, "moment_added_to_the_cell_muB": 0.0, "charge_correction_eV": 0.1, "atoms": ["Si 0.00 0.00 0.00", "B -0.95 0.67 1.64", "B -0.95 0.67 -1.64", "B 0.00 -2.01 0.00", "B 1.89 0.67 0.00", "P -0.01 0.01 -3.21", "P -0.01 0.01 3.21", "P -1.84 -2.63 0.00", "P -2.77 0.01 -1.61", "P -2.77 0.01 1.61", "P -0.93 2.61 1.61", "P -0.93 2.61 -1.61", "P 1.86 2.61 0.00", "P 0.92 -2.63 1.59", "P 2.78 0.01 1.59", "P 0.92 -2.63 -1.60", "P 2.78 0.01 -1.60"]}}, "run_times": ["r²SCAN relaxation of the host alone in the dipole's cell, with a search for lower electronic states, in our DFT code (576 atoms): 23 s on one H100.", "a search of a defect's sites and shapes, with the learned potential PET-MAD, 2 runs (576 atoms): 314 to 352 s each on 16 vCPUs (AMD EPYC 9755).", "r²SCAN relaxation of the defect in the dipole's cell, with a search for lower electronic states, in our DFT code, 9 runs (576 atoms): 19 to 37 s each on one H100.", "relaxations with a learned potential, and not DFT, 6 runs (576 atoms): 5 to 7 s each on one shared H100.", "HSE06 single point of the defect in the dipole's cell, with a search for lower electronic states, in our DFT code (576 atoms): 49 s on one H100.", "HSE06 single point of the host alone in the dipole's cell, with a search for lower electronic states, in our DFT code (576 atoms): 33 s on one H100.", "r²SCAN relaxation of carriers that the clean core traps, in the dipole's cell, with a search for lower electronic states, in our DFT code, 2 runs (576 atoms): 20 to 26 s each on one H100.", "HSE06 single point of carriers that the clean core traps, in the dipole's cell, with a search for lower electronic states, in our DFT code (576 atoms): 36 s on one H100.", "dielectric-dependent r²SCAN hybrid single point of the defect in the dipole's cell, with a search for lower electronic states, in our DFT code (576 atoms): 42 s on one H100.", "dielectric-dependent r²SCAN hybrid single point of the host alone in the dipole's cell, with a search for lower electronic states, in our DFT code (576 atoms): 44 s on one H100.", "r²SCAN relaxation of the host alone in the perfect supercell, with a search for lower electronic states, in our DFT code (576 atoms): 20 s on one H100.", "r²SCAN relaxation of the defect in the perfect supercell, with a search for lower electronic states, in our DFT code, 3 runs (576 atoms): 22 to 32 s each on one H100.", "HSE06 single point of the defect in the perfect supercell, with a search for lower electronic states, in our DFT code (576 atoms): 35 s on one H100.", "HSE06 single point of the host alone in the perfect supercell, with a search for lower electronic states, in our DFT code (576 atoms): 32 s on one H100.", "dielectric-dependent r²SCAN hybrid single point of the defect in the perfect supercell, with a search for lower electronic states, in our DFT code (576 atoms): 43 s on one H100.", "dielectric-dependent r²SCAN hybrid single point of the host alone in the perfect supercell, with a search for lower electronic states, in our DFT code (576 atoms): 41 s on one H100."]}